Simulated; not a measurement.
{"formula": "Cu3N", "space_group": "Pm-3m", "property": "self-trapping of a carrier as a small polaron", "of": {"carrier": "electron"}, "method": {"name": "r²SCAN supercell at one k-point, searched from several distortions in PBEsol, with the carrier's self-interaction avoided by taking its energy from an orbital of the distorted, neutral cell and its forces from a run with a twentieth of it", "program": "VASP 6.6.1, with our DFT code for the permittivities", "known_error": "In 34 cases in oxides and halides, of which only three were free holes, it agreed with measurement on whether a carrier traps itself."}, "notes": ["A starting distortion around a single atom was calculated for Cu, and for no other element."], "caution": "The crystal's structure or ground state is in some doubt; see the notes after the results.", "structure": {"cell": {"a": 3.788}, "sites": [["Cu", "3c", 0, 0.5, 0.5], ["N", "1b", 0.5, 0.5, 0.5]], "relaxed_in": "r²SCAN", "starting_structure": "a measured one from the Crystallography Open Database"}, "values": {"trapping_energy_eV": 0.0}, "ground_state": {"method": "r²SCAN", "program": "our DFT code", "energy_above_hull_meV_per_atom": 242, "magnetic_order": "none"}, "notes_on_the_results": {"notes": ["The supercell has 64 atoms, and its images lie 10.7 Å apart. In that cell, at one mean-value k-point, away from Γ, VASP relaxed two starting distortions with PBEsol, in which none bound the electron, and then the likeliest of them with r²SCAN. In r²SCAN, at that k-point, the undistorted cell's lowest empty orbital is 94% on Cu and 6% on N, counting only what lies within spheres about the atoms, which would miss much of it if it is s-like.", "No self-trapped electron was found. From the likeliest starting structure it spread too far to count as localised in both functionals, even when the forces that it exerts on the atoms were artificially increased. So the trapping energy is given as 0. A large polaron, wider than the cell, isn't ruled out.", "The remaining notes are on the crystal's structure and ground state.", "Learned potentials relaxed some other structures of this formula and put them higher, and DFT didn't calculate them, so one may still be lower.", "In r²SCAN, a gap as narrow as this crystal's is often half the real one, or less."]}, "run_times": {"this_property": ["Our DFT code, r²SCAN single point (4 atoms, 256 k-points): 4 s on 4 vCPUs (AMD EPYC).", "Our DFT code, r²SCAN DFPT Γ-point phonons, permittivity and Born charges with their ground state (4 atoms, 500 k-points, 5,324-point k-mesh for the density and further k-points of its own for the field's response): 89 s on 4 vCPUs (Intel Xeon)."]}}